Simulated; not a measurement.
{"formula": "Ta2CrMn3", "space_group": "R-3m", "property": "relaxed structure and formation energy", "method": {"name": "r²SCAN", "program": "dft", "known_error": "On magnetic metals in our tests, it missed measured formation enthalpies by 0.08 eV per atom and volumes by 2% on average. Its competing phases and elements may have used any of our builds. Put on one zero, their energies agreed within 0.13 meV per atom in nine of ten, but about one magnetic run in fifty ended in another state."}, "notes": ["A learned potential took the relaxation's first steps, and DFT finished it. No distortion of lower symmetry was looked for, except any that an order of spins or orbitals brings, so the crystal may be unstable against one.", "The values with spin–orbit coupling rest on a further run, with no atom moved and the spins started along c. All the others leave it out.", "The hull is built from a list of measured and predicted phases of these elements, in the same method. Most of those were relaxed by a learned potential and then loosely by DFT, which in a few left the potential's cell as it was.", "In our tests the cohesive energies of 22 transition metals missed by 0.4 eV per atom on average, and a compound carries its elements' errors in proportion.", "The states at the Fermi level are averaged over about 0.1 eV.", "The formation energy is relative to bcc Ta, antiferromagnetic bcc Cr and antiferromagnetic δ-Mn (lower in r²SCAN than its usual form).", "Our list of phases has no other structure of this formula, so none was compared.", "r²SCAN puts the magnetic metals Cr, Fe and Co too low in energy beside many of their compounds, so one that has been made can seem unstable, most of all where that element is among its competing phases. In our tests, the formation energies of CoSb, Co₂P, Zr₂Co, HfCo₂, FeGe, FeSi and Cr₃Si lay about 0.1 to 0.2 eV per atom above measured ones, but those of Pt's alloys with Cr or Fe (CrPt₃, FePt, FePt₃ and Fe₃Pt) lay about as far below.", "r²SCAN can give a metal moments that are too large, or that the real one lacks, and can choose the wrong order."], "structure": {"cell": {"a": 4.969, "c": 11.663}, "sites": [["Ta", "6c", 0, 0, 0.3743], ["Cr", "3a", 0, 0, 0], ["Mn", "9d", 0.5, 0, 0.5]], "relaxed_in": "r²SCAN", "before_relaxation": {"source": "a calculated one from the Alexandria database", "space_group": "R-3m", "cell": {"a": 4.902, "c": 11.663}, "sites": [["Ta", "6c", 0, 0, 0.3741], ["Cr", "3a", 0, 0, 0], ["Mn", "9d", 0.5, 0, 0.5]]}}, "values": {"formation_energy_eV_per_atom": -0.059, "energy_above_hull_meV_per_atom": 29, "cohesive_energy_eV_per_atom": 4.91, "band_gap_eV": 0.0, "states_at_fermi_level_per_eV_per_atom": 0.72, "unenhanced_sommerfeld_coefficient_mJ_per_K2_per_mol_of_atoms": 1.69, "density_g_per_cm3": 11.56, "volume_Å3_per_atom": 13.86, "magnetic_order": "ferrimagnetic", "kind_of_order_is_decided_in_this_method": true, "net_moment_μB_per_formula_unit": 4.53, "formation_energy_with_spin_orbit_eV_per_atom": -0.064, "band_gap_with_spin_orbit_eV": 0.0, "states_at_fermi_level_with_spin_orbit_per_eV_per_atom": 0.72, "dimensions_of_bonding": 3, "is_polar": false, "nearest_neighbours_Å": {"Cr–Mn": 2.42, "Ta–Mn": 2.81}, "neighbours": {"Ta": "9 Mn (3 at 2.81 and 6 at 2.88 Å), 3 Cr at 2.91 Å and 4 Ta (1 at 2.93 and 3 at 3.02 Å)", "Cr": "6 Mn at 2.42 Å and 6 Ta at 2.91 Å [icosahedron]", "Mn": "2 Cr at 2.42 Å, 4 Mn at 2.48 Å and 6 Ta (2 at 2.81 and 4 at 2.88 Å) [icosahedron]"}, "lowest_mixture_of_other_formulas": [{"formula": "TaMn", "space_group": "Pm-3m", "share_of_atoms": 0.667, "formation_energy_eV_per_atom": -0.131, "structure_is_by_analogy": true}, {"formula": "Cr", "share_of_atoms": 0.167}, {"formula": "Mn", "share_of_atoms": 0.167}], "energy_above_that_mixture_meV_per_atom": 29}, "notes_on_the_results": {"notes": ["The relaxed crystal is itself among the listed phases, one from Alexandria."]}, "run_times": {"relaxation_and_ground_state": ["The learned potential PET-OMat, first guess at the structure, which DFT may not use (6 atoms): 10 s on 4 vCPUs (AMD EPYC).", "r²SCAN single point, 3 runs (6 atoms, spin-polarised): from 13 s (5×5×5 k-mesh) to 22 s (400 k-points, light settings) on 4 vCPUs (AMD EPYC), summing to 56 s.", "r²SCAN relaxation, 3 runs (6 atoms, spin-polarised): from 9 s (432 k-points, 8 steps) to 18 s (8×8×8 k-mesh, 7 steps) on 16 vCPUs (AMD EPYC), summing to 38 s.", "r²SCAN single point, 13 runs: from 5 s (6 atoms, 432 k-points, light settings) to 28 s (12 atoms, 242 k-points, spin-polarised, light settings) on 4 vCPUs (AMD EPYC), summing to 3.3 min.", "r²SCAN single point, 5 runs (12 atoms, spin-polarised, light settings): from 11 s (200 k-points) to 23 s (216 k-points) on 16 vCPUs (AMD EPYC), summing to 85 s.", "r²SCAN single point with band energies (6 atoms, 10×10×10 k-mesh, bands at 278 k-points, spin-polarised): 13 s on 16 vCPUs (AMD EPYC).", "r²SCAN single point with density of states (6 atoms, 6×6×6 k-mesh, 12×12×12 k-mesh for the density of states, spin-polarised): 19 s on 4 vCPUs (AMD EPYC).", "r²SCAN+SOC single point with density of states (6 atoms, 6×6×6 k-mesh, 12×12×12 k-mesh for the density of states): 20 s on 16 vCPUs (AMD EPYC).", "Together these used 61 vCPU-minutes."]}}